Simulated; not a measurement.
{"material": "amorphous Si₀.₆La₀.₄O₁.₈ on monolayer WSe₂", "family": "amorphous insulators on monolayer channels", "design": {"channel": "WSe2", "host": "Si", "guest": "La", "share": 0.4, "nitrogen": 0}, "what": "one periodic stack of amorphous Si₀.₆La₀.₄O₁.₈ and monolayer WSe₂, with two interfaces", "formula": "La18W12H8O85Se24Si27", "method": "A stack is periodic, with one perfect trigonal prismatic sheet of 12 formula units between the two faces of a film of the insulator. The film was melted and quenched alone by the learned potential PET-MAD, with every mass set to 25 u, and four hydrogens on each face, which extra anions balance (two H₂O in an oxide). Restraints kept it within 21 Å, the anions apart, and each hydrogen on an anion near its face. That potential, with D3's dispersion, laid the sheet on the film and set the stack's height. Then r²SCAN+rVV10 relaxed its atoms for up to about eight steps at Γ, and r²SCAN at one other k-point lined up the sheet and the film's middle by the potentials at their atoms. The insulator's edges are medians over 6 cells of the glass alone, which PET-MAD quenched and r²SCAN relaxed. They are from PBE0 with 1/ε∞ of exact exchange, in one snapshot of PET-MAD's zero-point and 300 K vibrations. The sheet is cut from the 2H crystal, as r²SCAN+rVV10 relaxes that. Its edges are the free sheet's in HSE06, each moved as spin–orbit coupling moves r²SCAN's. The code is our DFT code, but for the crystal, the spin–orbit shifts and the glass's ε∞, which are VASP's.", "check_against_measurements": {"summary": "This method failed its check, against 20 barriers for holes by photoemission on MoS₂ and WS₂ of one or more layers. A change of insulator was 1.31 eV off (root mean square), where 0.5 was allowed and predicting no change gives 1.28. The values were 1.0 eV off, and the worst, one each of TiO₂ and ZnO, 2.5 eV. Three changes of channel on silica were 0.95 eV off, against 0.57. Six conduction edges by internal photoemission were from 0.4 eV too low to 1.4 eV too high. These figures are from before hydrogen was tethered to the anions in the melt. The channel's gap, which the barrier for electrons subtracts, is unchecked, as are the density, the permittivity and the bonds.", "properties": {}}, "caveats": ["The barriers rest on the dipoles of the film's faces, which the potential and the assumed amount of hydrogen set, and the standard errors leave that out. The potential feels no long-range field, and nothing keeps a film unpolarised. So a stack's barriers are for the film's middle, between faces whose own can differ by 2 eV. An insulator that is grown on a sheet may meet it quite differently, and its screening of the sheet's gap isn't included.", "A stack has a gap if r²SCAN gives it over 0.3 eV at its one k-point. The others are averaged in, and the mean is unsound if they are the majority.", "By our own rule, a cell is partly crystallised if its cations' strongest Bragg peak is over half a perfect crystal's. Glassy ones have 0.15 to 0.4 of it, and some lie between.", "The hybrid's gaps of these glasses can miss those of real films by about 2 eV either way. Silica's is 9.9 eV against a measured 8.9 (Afanas'ev and Stesmans, 2000).", "The quick quench leaves defects in some films, such as molecules of water, or silicon with under four anions."], "against_photoemission": "This very pair wasn't compared. In the check's SiO₂ on multilayer WSe₂, the insulator's conduction edge over the channel's valence edge is 0.41 eV below one group's measured value. This design may miss by another amount.", "this_stack": {"electron_barrier_ev": 2.409, "hole_barrier_ev": 3.182, "r2scan_gap_at_one_k_point_ev": 2.236}, "mean_of_all_stacks": {"electron_barrier_ev": 2.546, "hole_barrier_ev": 3.045, "percent_with_a_gap": 100.0}, "partly_crystallised": false, "strongest_bragg_peak_of_the_cations": 0.19, "closest_pair_across_without_hydrogen": {"atoms": "Se–O", "angstrom": 2.93}, "hydrogens_on_no_anion": 0, "oxygens_with_two_or_more_hydrogens": 1, "silicons_with_under_four_anions": 0, "quench_ps": 13.8, "structure_from_learned_potential": {"lattice_angstrom": [[11.424, 0.0, 0.0], [-5.712, 9.894, 0.0], [0.0, 0.0, 24.674]], "sites_fractional": [["W", 0.1629, 0.681, 0.0768], ["Se", 0.8302, 0.3472, 0.01], ["Se", 0.8296, 0.3474, 0.1445], ["W", 0.3299, 0.0153, 0.0768], ["Se", 0.9967, 0.6808, 0.009], ["Se", 0.9964, 0.6807, 0.1442], ["W", 0.1632, 0.1814, 0.0776], ["Se", 0.8305, 0.8474, 0.0093], ["Se", 0.8304, 0.8475, 0.1439], ["W", 0.3312, 0.5154, 0.0777], ["Se", 0.9971, 0.1811, 0.0097], ["Se", 0.9959, 0.1801, 0.1449], ["W", 0.4986, 0.8481, 0.0761], ["Se", 0.1637, 0.5136, 0.0109], ["Se", 0.1632, 0.5149, 0.1449], ["W", 0.497, 0.3487, 0.0772], ["Se", 0.1641, 0.0157, 0.0098], ["Se", 0.1632, 0.0142, 0.1446], ["W", 0.664, 0.6808, 0.0764], ["Se", 0.3302, 0.3493, 0.0113], ["Se", 0.3305, 0.3486, 0.145], ["W", 0.8303, 0.0144, 0.0767], ["Se", 0.4968, 0.6803, 0.009], ["Se", 0.4993, 0.6825, 0.1434], ["W", 0.6636, 0.1808, 0.0768], ["Se", 0.3306, 0.8489, 0.0096], ["Se", 0.3308, 0.8473, 0.1426], ["W", 0.8301, 0.5142, 0.0768], ["Se", 0.4963, 0.1816, 0.0098], ["Se", 0.4975, 0.1817, 0.144], ["W", 0.9974, 0.848, 0.0768], ["Se", 0.6636, 0.5137, 0.0089], ["Se", 0.6643, 0.5153, 0.1442], ["W", 0.9962, 0.3466, 0.0776], ["Se", 0.6643, 0.0153, 0.009], ["Se", 0.6638, 0.0141, 0.144], ["Si", 0.8457, 0.5797, 0.5034], ["Si", 0.1055, 0.0284, 0.7334], ["Si", 0.2783, 0.344, 0.8754], ["O", 0.8148, 0.5905, 0.7856], ["Si", 0.3305, 0.3159, 0.7588], ["O", 0.5129, 0.8306, 0.5385], ["Si", 0.0668, 0.4339, 0.7496], ["O", 0.8873, 0.2922, 0.8766], ["O", 0.5418, 0.9197, 0.4384], ["O", 0.4652, 0.6532, 0.3431], ["O", 0.8538, 0.467, 0.5428], ["La", 0.3656, 0.67, 0.7175], ["La", 0.9986, 0.2838, 0.4751], ["La", 0.8309, 0.0703, 0.7053], ["O", 0.7018, 0.7442, 0.8287], ["O", 0.2834, 0.0348, 0.8492], ["O", 0.6703, 0.8693, 0.2847], ["O", 0.4749, 0.3252, 0.7708], ["O", 0.7847, 0.516, 0.4449], ["O", 0.0366, 0.7442, 0.6445], ["O", 0.3089, 0.8534, 0.67], ["O", 0.1479, 0.4831, 0.6924], ["O", 0.5006, 0.0965, 0.714], ["Si", 0.4036, 0.4697, 0.6154], ["Si", 0.9862, 0.2497, 0.3308], ["O", 0.4181, 0.9988, 0.2588], ["Si", 0.7395, 0.3011, 0.547], ["O", 0.4226, 0.4854, 0.8771], ["O", 0.374, 0.4643, 0.7352], ["O", 0.9675, 0.9573, 0.8853], ["O", 0.0926, 0.7278, 0.4002], ["O", 0.8845, 0.1001, 0.3074], ["O", 0.7534, 0.3365, 0.7999], ["O", 0.2586, 0.3339, 0.6232], ["O", 0.9106, 0.8332, 0.445], ["Si", 0.6465, 0.828, 0.7958], ["O", 0.4892, 0.0531, 0.6119], ["O", 0.1496, 0.3541, 0.895], ["La", 0.0799, 0.9808, 0.5158], ["O", 0.3029, 0.3726, 0.4336], ["La", 0.5599, 0.2736, 0.645], ["O", 0.2656, 0.7858, 0.4876], ["Si", 0.8145, 0.9392, 0.318], ["Si", 0.1197, 0.6916, 0.4602], ["O", 0.5316, 0.4682, 0.6432], ["O", 0.6241, 0.1001, 0.3579], ["La", 0.876, 0.6998, 0.3657], ["Si", 0.1043, 0.2735, 0.5984], ["La", 0.6285, 0.5704, 0.735], ["O", 0.7266, 0.8774, 0.4875], ["Si", 0.3643, 0.8465, 0.281], ["O", 0.8593, 0.4997, 0.8871], ["O", 0.9661, 0.4987, 0.7384], ["O", 0.0817, 0.7642, 0.853], ["O", 0.547, 0.2714, 0.2985], ["O", 0.9614, 0.0752, 0.4533], ["La", 0.7211, 0.3284, 0.3758], ["O", 0.7775, 0.2256, 0.5012], ["O", 0.4217, 0.7564, 0.2531], ["O", 0.5498, 0.5979, 0.2664], ["La", 0.6692, 0.7279, 0.5857], ["O", 0.9, 0.8675, 0.3055], ["O", 0.0977, 0.4007, 0.5681], ["O", 0.7369, 0.6143, 0.5303], ["Si", 0.371, 0.1438, 0.4254], ["O", 0.1683, 0.5233, 0.7971], ["O", 0.9688, 0.2734, 0.7587], ["Si", 0.8173, 0.4643, 0.7581], ["O", 0.2711, 0.1518, 0.3809], ["O", 0.5157, 0.2795, 0.4246], ["O", 0.5103, 0.9673, 0.8737], ["Si", 0.398, 0.8169, 0.8507], ["O", 0.9863, 0.041, 0.762], ["O", 0.0816, 0.1734, 0.5487], ["Si", 0.1951, 0.8912, 0.8199], ["O", 0.5867, 0.2745, 0.544], ["O", 0.0062, 0.6966, 0.5017], ["O", 0.3719, 0.3821, 0.3289], ["O", 0.3115, 0.7069, 0.8942], ["O", 0.3056, 0.1065, 0.4855], ["O", 0.9861, 0.2121, 0.6435], ["O", 0.1384, 0.9205, 0.7632], ["O", 0.7668, 0.2815, 0.6109], ["O", 0.7667, 0.9069, 0.3823], ["Si", 0.5314, 0.7279, 0.2843], ["O", 0.2234, 0.9238, 0.5777], ["Si", 0.472, 0.9796, 0.6695], ["O", 0.107, 0.5406, 0.4572], ["O", 0.4016, 0.8558, 0.3442], ["O", 0.8939, 0.5208, 0.3332], ["Si", 0.2637, 0.2914, 0.3775], ["O", 0.235, 0.285, 0.8127], ["La", 0.5011, 0.1489, 0.8101], ["O", 0.4857, 0.7714, 0.8133], ["Si", 0.7779, 0.3418, 0.8686], ["O", 0.2415, 0.1757, 0.7234], ["O", 0.2929, 0.2265, 0.9063], ["O", 0.489, 0.664, 0.4627], ["La", 0.2974, 0.6088, 0.5305], ["O", 0.4408, 0.4993, 0.5509], ["O", 0.0446, 0.3709, 0.2885], ["O", 0.0419, 0.9664, 0.6738], ["O", 0.5717, 0.9216, 0.6776], ["La", 0.962, 0.1476, 0.8434], ["O", 0.7367, 0.9916, 0.7966], ["Si", 0.5037, 0.5333, 0.3293], ["La", 0.0924, 0.5322, 0.8847], ["O", 0.6267, 0.2465, 0.8879], ["Si", 0.5652, 0.8202, 0.478], ["O", 0.9262, 0.2999, 0.3816], ["O", 0.9166, 0.8604, 0.5838], ["O", 0.1979, 0.7527, 0.2751], ["O", 0.416, 0.6141, 0.6319], ["O", 0.3954, 0.0177, 0.4135], ["Si", 0.5001, 0.9776, 0.3856], ["La", 0.4325, 0.0047, 0.5228], ["O", 0.6169, 0.7653, 0.7346], ["La", 0.9822, 0.4763, 0.6321], ["O", 0.7313, 0.4285, 0.7026], ["Si", 0.9475, 0.8226, 0.6434], ["O", 0.1122, 0.2449, 0.36], ["O", 0.6214, 0.5416, 0.3669], ["La", 0.5353, 0.4752, 0.4666], ["O", 0.3145, 0.8507, 0.8037], ["La", 0.0964, 0.5484, 0.346], ["La", 0.8601, 0.7088, 0.8706], ["Si", 0.1938, 0.8064, 0.6202], ["O", 0.185, 0.67, 0.5971], ["Si", 0.843, 0.9265, 0.4395], ["O", 0.7965, 0.7297, 0.6666], ["H", 0.1508, 0.7971, 0.262], ["H", 0.4243, 0.0161, 0.2202], ["H", 0.5083, 0.177, 0.2882], ["H", 0.4716, 0.2868, 0.3032], ["H", 0.2821, 0.1479, 0.8845], ["H", 0.4188, 0.5678, 0.8759], ["H", 0.045, 0.9878, 0.9089], ["H", 0.5146, 0.9942, 0.9109]]}, "structure_after_r2scan": {"lattice_angstrom": [[11.424, 0.0, 0.0], [-5.712, 9.894, 0.0], [0.0, 0.0, 24.674]], "sites_fractional": [["W", 0.1562, 0.6961, 0.0765], ["Se", 0.8235, 0.3615, 0.0099], ["Se", 0.8236, 0.3627, 0.1454], ["W", 0.3241, 0.0306, 0.077], ["Se", 0.9892, 0.6965, 0.0089], ["Se", 0.9903, 0.6961, 0.1446], ["W", 0.1573, 0.1968, 0.0778], ["Se", 0.8239, 0.8627, 0.0093], ["Se", 0.8239, 0.8625, 0.1451], ["W", 0.3252, 0.5306, 0.0777], ["Se", 0.9905, 0.1953, 0.0097], ["Se", 0.9898, 0.1953, 0.1457], ["W", 0.4914, 0.8627, 0.0763], ["Se", 0.1567, 0.5279, 0.0106], ["Se", 0.157, 0.5303, 0.145], ["W", 0.4908, 0.3633, 0.0774], ["Se", 0.1579, 0.0308, 0.0098], ["Se", 0.1572, 0.0294, 0.1453], ["W", 0.6583, 0.6958, 0.0768], ["Se", 0.3243, 0.3644, 0.0109], ["Se", 0.3245, 0.3639, 0.1457], ["W", 0.8241, 0.0292, 0.0773], ["Se", 0.4915, 0.6957, 0.0088], ["Se", 0.4934, 0.6975, 0.1439], ["W", 0.657, 0.1961, 0.0774], ["Se", 0.3241, 0.8642, 0.009], ["Se", 0.3233, 0.8615, 0.1429], ["W", 0.8236, 0.5288, 0.077], ["Se", 0.4908, 0.1969, 0.0093], ["Se", 0.491, 0.1969, 0.145], ["W", 0.9907, 0.8634, 0.0772], ["Se", 0.6572, 0.5286, 0.0088], ["Se", 0.6582, 0.5299, 0.145], ["W", 0.9895, 0.3612, 0.0779], ["Se", 0.6581, 0.0307, 0.0092], ["Se", 0.6568, 0.0287, 0.1449], ["Si", 0.8383, 0.5843, 0.5029], ["Si", 0.1094, 0.0166, 0.736], ["Si", 0.2929, 0.3423, 0.8748], ["O", 0.804, 0.5804, 0.783], ["Si", 0.338, 0.3025, 0.7574], ["O", 0.5072, 0.8197, 0.537], ["Si", 0.0774, 0.4304, 0.7508], ["O", 0.8966, 0.2889, 0.8767], ["O", 0.5359, 0.9161, 0.4381], ["O", 0.4367, 0.6474, 0.3403], ["O", 0.8395, 0.4723, 0.5447], ["La", 0.3754, 0.6592, 0.722], ["La", 0.0219, 0.2855, 0.4715], ["La", 0.8517, 0.0629, 0.7098], ["O", 0.7178, 0.7677, 0.8469], ["O", 0.2867, 0.0263, 0.8501], ["O", 0.6512, 0.8677, 0.2854], ["O", 0.4838, 0.3119, 0.7657], ["O", 0.7765, 0.5184, 0.4444], ["O", 0.0297, 0.7384, 0.6424], ["O", 0.2959, 0.8477, 0.6732], ["O", 0.1471, 0.4825, 0.6916], ["O", 0.5065, 0.0836, 0.7152], ["Si", 0.4111, 0.4588, 0.6138], ["Si", 0.9884, 0.2411, 0.3241], ["O", 0.4119, 0.0081, 0.2612], ["Si", 0.7492, 0.3028, 0.5405], ["O", 0.4348, 0.4858, 0.8756], ["O", 0.379, 0.4498, 0.7333], ["O", 0.991, 0.9543, 0.8888], ["O", 0.0882, 0.7248, 0.3978], ["O", 0.8729, 0.0965, 0.3], ["O", 0.7557, 0.3303, 0.8006], ["O", 0.2579, 0.3385, 0.6229], ["O", 0.9029, 0.8268, 0.4389], ["Si", 0.6603, 0.8271, 0.8025], ["O", 0.4953, 0.0287, 0.6141], ["O", 0.1605, 0.3471, 0.894], ["La", 0.077, 0.9762, 0.5134], ["O", 0.2628, 0.3565, 0.4299], ["La", 0.579, 0.2543, 0.6442], ["O", 0.2583, 0.7826, 0.4864], ["Si", 0.8004, 0.9364, 0.315], ["Si", 0.1131, 0.6889, 0.4581], ["O", 0.522, 0.4231, 0.6372], ["O", 0.6253, 0.0966, 0.3586], ["La", 0.8667, 0.6897, 0.3618], ["Si", 0.1048, 0.2708, 0.5975], ["La", 0.6271, 0.5529, 0.7234], ["O", 0.7135, 0.8597, 0.483], ["Si", 0.3536, 0.8538, 0.2812], ["O", 0.8681, 0.4959, 0.8861], ["O", 0.9822, 0.5036, 0.752], ["O", 0.0904, 0.7536, 0.8521], ["O", 0.5705, 0.285, 0.306], ["O", 0.9513, 0.0646, 0.4562], ["La", 0.7353, 0.3171, 0.3883], ["O", 0.7985, 0.2576, 0.4872], ["O", 0.4044, 0.7595, 0.2518], ["O", 0.5349, 0.5994, 0.2661], ["La", 0.6645, 0.7407, 0.583], ["O", 0.8783, 0.8563, 0.3028], ["O", 0.0932, 0.3958, 0.5669], ["O", 0.73, 0.623, 0.5271], ["Si", 0.3737, 0.1484, 0.4278], ["O", 0.1915, 0.5149, 0.7958], ["O", 0.981, 0.2694, 0.7594], ["Si", 0.8255, 0.4604, 0.7598], ["O", 0.272, 0.148, 0.3823], ["O", 0.5145, 0.2882, 0.4255], ["O", 0.5177, 0.9636, 0.8756], ["Si", 0.4078, 0.8132, 0.8526], ["O", 0.9984, 0.0348, 0.769], ["O", 0.0904, 0.1746, 0.5471], ["Si", 0.2039, 0.883, 0.82], ["O", 0.5881, 0.2476, 0.5417], ["O", 0.0002, 0.6972, 0.4996], ["O", 0.3689, 0.3807, 0.3307], ["O", 0.3183, 0.7037, 0.8959], ["O", 0.3061, 0.109, 0.4874], ["O", 0.9886, 0.2038, 0.6429], ["O", 0.145, 0.9086, 0.7629], ["O", 0.7852, 0.2738, 0.6017], ["O", 0.7622, 0.9172, 0.3803], ["Si", 0.5118, 0.7274, 0.2829], ["O", 0.2221, 0.9221, 0.579], ["Si", 0.4628, 0.9579, 0.6733], ["O", 0.1006, 0.5379, 0.4563], ["O", 0.3934, 0.8598, 0.3442], ["O", 0.8888, 0.5061, 0.3376], ["Si", 0.2508, 0.2784, 0.3739], ["O", 0.2505, 0.2753, 0.8134], ["La", 0.5072, 0.142, 0.8128], ["O", 0.4957, 0.7678, 0.8152], ["Si", 0.7859, 0.3369, 0.8691], ["O", 0.2425, 0.1627, 0.7223], ["O", 0.3193, 0.234, 0.9078], ["O", 0.4667, 0.6548, 0.458], ["La", 0.2862, 0.603, 0.5291], ["O", 0.4375, 0.5007, 0.5494], ["O", 0.0517, 0.3699, 0.2851], ["O", 0.0256, 0.9521, 0.6792], ["O", 0.5424, 0.8787, 0.6847], ["La", 0.9707, 0.1388, 0.8488], ["O", 0.7459, 0.9919, 0.798], ["Si", 0.4895, 0.5369, 0.329], ["La", 0.1019, 0.528, 0.8802], ["O", 0.636, 0.2407, 0.8897], ["Si", 0.5531, 0.8098, 0.4749], ["O", 0.9434, 0.2946, 0.3788], ["O", 0.92, 0.8703, 0.5836], ["O", 0.1871, 0.7617, 0.276], ["O", 0.4536, 0.6085, 0.639], ["O", 0.4034, 0.0257, 0.4169], ["Si", 0.4973, 0.9771, 0.3857], ["La", 0.4267, 0.9975, 0.5245], ["O", 0.6428, 0.7557, 0.7439], ["La", 0.9799, 0.4733, 0.6335], ["O", 0.7604, 0.4215, 0.699], ["Si", 0.9415, 0.8175, 0.6416], ["O", 0.1055, 0.2109, 0.3458], ["O", 0.6112, 0.5611, 0.3682], ["La", 0.5324, 0.483, 0.4635], ["O", 0.3261, 0.8466, 0.8045], ["La", 0.0969, 0.5443, 0.3434], ["La", 0.869, 0.7062, 0.8701], ["Si", 0.1897, 0.8027, 0.6212], ["O", 0.185, 0.6683, 0.5973], ["Si", 0.8349, 0.92, 0.4365], ["O", 0.787, 0.7177, 0.6595], ["H", 0.1399, 0.8101, 0.2685], ["H", 0.4113, 0.03, 0.2235], ["H", 0.5324, 0.1916, 0.2947], ["H", 0.4931, 0.2961, 0.3123], ["H", 0.2988, 0.1503, 0.8882], ["H", 0.4314, 0.568, 0.8717], ["H", 0.0814, 0.985, 0.9021], ["H", 0.5345, 0.9915, 0.913]]}, "definitions": "The barrier for holes is the channel's valence edge less the insulator's, and that for electrons is the insulator's conduction edge less the channel's. By our own rule, the glass's valence edge passes over one filled level for every 20 anions, which in oxides usually puts it 0.2 to 0.7 eV under the highest, and with nitrogen can put it further. Its conduction edge passes over up to as many empty levels that are spread over fewer than ten atoms.", "run_times": ["r²SCAN and HSE06 on the channel in our DFT code, 2 runs (3 to 12 atoms): 24 to 45 s each on 16 vCPUs (AMD EPYC, Intel Xeon).", "melt, quench and vibrations of the glass with PET-MAD, 6 runs (112 atoms): 1,949 to 2,708 s each on 4 vCPUs (AMD EPYC).", "r²SCAN relaxation of the glass in our DFT code, 6 runs (112 atoms): 209 to 543 s each on 16 vCPUs (AMD EPYC).", "levels of the glass in our DFT code, once with HSE06 and twice with dielectric-dependent PBE0, 6 runs (112 atoms): 307 to 638 s each on 16 vCPUs (AMD EPYC).", "melt and quench of the film with PET-MAD, 16 runs (138 atoms): 1,611 to 3,012 s each on 4 vCPUs (AMD EPYC).", "relaxation of the sheet on the film with PET-MAD and D3, 16 runs (174 atoms): 402 to 832 s each on 4 vCPUs (AMD EPYC).", "r²SCAN+rVV10 relaxation of the stack in our DFT code, 16 runs (174 atoms): 75 to 143 s each on 16 vCPUs (AMD EPYC, Intel Xeon)."]}